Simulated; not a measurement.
{"material": "amorphous SiO₂/largely crystalline HfO₂ with an oxide layer of Bi, at 3.6×10¹⁴ cations/cm²", "family": "thinner and thicker dipole layers between amorphous silica and largely crystalline hafnia", "design": {"dopant": "Bi", "codopant": null, "share": 50, "cations": 4}, "added_cations_1e14_per_cm2": {"Bi": 3.63}, "method": "Learned potentials made this structure. NEP89 quenched the two films, and PET-MAD relaxed them, and then, with every mass set to 25 u, melted the middle of the stack at 5000 K, held it at 3200 K for 4.5 ps, cooled it to 1400 K in 9 ps and then to 100 K, and relaxed it. r²SCAN at 500 eV (PAW, Γ point, dipole correction) then relaxed it for up to 12 steps, towards 0.12 eV/Å. Atoms tagged 0 stayed where the potentials put them, and those tagged 2 moved as one body. The undoped stacks' and crystalline oxides' values were calculated beforehand in the DFT code, with the same PAW files. A threshold shift is the vacuum step of a blank, which is the same stack with a layer of HfO₂, less this stack's. The blank's layer has as many cations as this one. What HSE06 adds to the blank is taken from a blank with eight. No cell was tested for whether bonds still join the silica to the hafnia.", "check_against_measurements": "At this dose the method failed its check. With La, Al and Y, mean shifts from the blank were 0.165 V off, where predicting no shift gives 0.166, though the three came out in the measured order. From the stack with no layer, which wasn't the check's zero, they were 0.05 V off. The measured values were interpolated or scaled from other doses, and the other elements and quantities are unchecked at this one. No measured shift was compared for Bi.", "limits": "There is no silicon channel, gate metal or fixed charge, and the layer was put at the interface by hand. The potentials have no explicit long-range electrostatics. PET-MAD's energies favour large dipoles more than r²SCAN's do, so it probably exaggerates differences between layers. The slab's free faces can set its gap. The melt's height is fixed by an assumed volume for each oxide, which the added thickness mostly repeats.", "note": "This is one small glass. Its step scatters from glass to glass by 0.6 to 1.2 V, depending on the layer, so only the mean of many is a prediction. A state's shares are as the DFT code divides it among the atoms, and another division would give other shares.", "zero_of_the_shifts": "The blank only adds HfO₂ to HfO₂, which should shift nothing, yet its vacuum step lies 0.21 ± 0.05 V from that of the stack with no layer, for an unknown cause. So the zero of these shifts is unsure by about that much, and those from the blank were mostly more negative than the measured ones.", "threshold_shift_of_all_cells_V": {"mean": -0.483, "standard_error": 0.069, "cells": 128, "mean_from_the_stack_with_no_layer": -0.269}, "r2SCAN": {"vacuum_step_hafnia_less_silica_eV": -1.192, "slab_gap_eV": 3.722, "highest_filled_state_shares": {"O": 0.95, "Si": 0.0, "Hf": 0.05, "Bi": 0.01}, "lowest_empty_state_shares": {"O": 0.43, "Si": 0.02, "Hf": 0.11, "Bi": 0.44}, "threshold_shift_V": -0.031, "largest_force_left_eV_per_angstrom": 0.395, "dopants": {"Bi": {"effective_coordination_number": 3.64, "oxygen_bond_angstrom": 2.182, "share_of_its_oxygens_on_Si": 0.5, "share_of_its_oxygens_on_Hf": 0.5}}, "Si_O_Si_bridges": 41, "oxygens_on_one_Si": 14, "O_O_bonds": 0}, "structure_from_the_learned_potentials": {"cell_angstrom": [10.5, 10.5, 28.0], "elements": "O O Si O Si O Si O O O O Si O Si O O Si O O O O O O Si O O O O Si O O O Si Si Si O O Si O O Si O Si O O Si Si O O Si O Si Si O Si Si O O O O O O O O O O O Si O O Si Si Hf O O Hf O Hf Hf O O O O O O Hf O Hf O O O O O Hf Hf O Hf Hf O O Hf Hf O O Hf Hf Hf O O Hf O Hf O O O O O O Hf Hf O O O Hf O Hf O O O O O O O O O O O O Hf O O O Hf Hf Bi Bi O O O Bi O O Bi O", "tags": "1110001100010010101011111100111101111010010011000101000010111001101101012222221122122222112122221221112112112121112222121212112111211111211211211111111111", "positions_angstrom": [[7.117, 2.904, 10.398], [3.039, 5.848, 9.891], [9.516, 8.165, 13.318], [10.055, 2.446, 8.967], [4.059, 4.326, 6.017], [10.076, 6.903, 7.808], [5.646, 6.204, 10.76], [7.131, 6.008, 11.377], [9.13, 8.247, 5.93], [6.52, 6.773, 7.772], [8.006, 0.011, 5.862], [2.968, 0.491, 11.741], [5.602, 4.932, 5.951], [1.937, 6.441, 5.709], [0.996, 7.619, 9.754], [5.473, 0.71, 6.599], [4.49, 2.051, 13.692], [7.048, 4.171, 8.004], [8.274, 8.568, 14.359], [9.766, 10.467, 7.715], [9.383, 0.425, 10.247], [5.596, 7.67, 9.942], [1.45, 0.089, 11.311], [3.727, 1.981, 9.214], [2.9, 3.256, 9.712], [9.276, 7.009, 12.146], [3.003, 5.303, 5.171], [2.064, 6.485, 7.334], [10.322, 0.236, 11.58], [4.147, 3.131, 14.805], [0.984, 4.576, 8.819], [3.955, 3.335, 17.808], [3.913, 1.186, 6.443], [8.568, 6.492, 10.762], [6.224, 3.607, 9.259], [3.789, 9.693, 12.276], [1.656, 8.838, 18.201], [9.46, 9.825, 6.225], [5.424, 4.87, 9.876], [7.665, 1.368, 8.056], [1.809, 9.397, 5.966], [8.157, 7.703, 9.706], [6.841, 5.403, 6.948], [6.835, 9.361, 7.975], [9.848, 9.44, 12.384], [10.265, 3.949, 9.682], [6.793, 7.977, 8.83], [0.389, 10.054, 5.441], [3.007, 0.001, 5.734], [2.866, 9.411, 17.121], [3.948, 2.685, 5.725], [2.628, 4.661, 8.887], [1.074, 7.456, 8.169], [0.328, 6.162, 5.404], [9.141, 1.09, 8.731], [9.542, 6.713, 6.282], [8.125, 2.901, 12.652], [3.537, 4.511, 7.498], [5.201, 2.467, 8.793], [5.485, 2.818, 12.59], [9.206, 5.216, 9.94], [3.166, 1.264, 7.889], [1.465, 8.93, 7.529], [10.152, 3.997, 13.697], [5.206, 0.731, 14.254], [2.218, 7.992, 5.204], [0.026, 3.538, 11.226], [6.863, 2.275, 11.872], [8.254, 5.712, 6.169], [3.77, 0.908, 10.401], [6.946, 0.243, 7.105], [9.748, 2.985, 12.544], [9.898, 8.772, 22.392], [2.895, 2.275, 20.823], [8.144, 4.679, 22.818], [8.147, 0.864, 21.303], [9.893, 2.277, 20.82], [4.646, 0.864, 21.306], [1.789, 6.896, 15.121], [7.119, 2.55, 17.796], [2.895, 7.522, 20.807], [1.147, 9.916, 22.824], [6.787, 7.591, 16.514], [8.15, 9.921, 22.824], [9.897, 4.995, 21.004], [6.397, 8.773, 22.396], [6.395, 10.249, 21.014], [1.148, 6.11, 21.286], [1.847, 4.689, 15.105], [6.771, 0.655, 11.821], [4.643, 9.92, 22.829], [0.942, 0.783, 19.178], [9.902, 7.523, 20.804], [2.897, 3.528, 22.405], [6.396, 3.531, 22.4], [8.144, 2.235, 22.776], [3.658, 4.484, 16.262], [9.895, 3.529, 22.402], [9.898, 10.249, 21.008], [7.735, 6.115, 18.871], [10.28, 4.226, 15.602], [7.33, 4.406, 17.607], [4.648, 2.233, 22.78], [4.676, 6.342, 19.189], [6.576, 0.725, 18.373], [1.147, 0.864, 21.302], [9.918, 6.174, 18.259], [9.714, 10.461, 17.143], [1.146, 7.474, 22.762], [8.184, 9.199, 16.389], [1.147, 4.673, 22.82], [10.008, 2.204, 18.181], [3.114, 1.676, 12.853], [2.824, 6.209, 16.975], [6.397, 4.996, 20.998], [8.149, 7.48, 22.758], [6.392, 2.275, 20.82], [2.898, 4.993, 21.006], [2.899, 7.144, 18.696], [8.147, 6.113, 21.284], [5.667, 5.152, 16.655], [4.648, 4.677, 22.82], [6.895, 0.112, 16.48], [2.896, 8.771, 22.394], [4.139, 5.912, 14.653], [2.888, 1.905, 18.571], [1.142, 2.23, 22.777], [9.376, 8.052, 17.835], [8.211, 4.909, 15.862], [2.912, 0.495, 17.125], [6.398, 7.526, 20.806], [2.57, 8.66, 15.72], [1.287, 3.04, 18.082], [4.154, 8.62, 17.889], [0.176, 7.745, 14.335], [8.507, 0.813, 19.213], [4.65, 7.479, 22.758], [2.075, 6.624, 12.982], [6.208, 7.539, 18.501], [2.896, 10.247, 21.011], [9.338, 4.206, 18.189], [4.716, 0.922, 19.176], [4.647, 6.112, 21.285], [10.236, 9.636, 18.801], [6.496, 6.153, 14.955], [3.282, 4.902, 12.975], [0.198, 6.091, 16.464], [1.135, 6.228, 19.206], [4.633, 6.38, 11.99], [5.811, 9.73, 13.002], [7.133, 9.214, 18.566], [10.226, 1.446, 12.651], [2.661, 7.613, 11.051], [9.9, 2.461, 16.244]]}, "structure_after_r2SCAN": {"cell_angstrom": [10.5, 10.5, 28.0], "elements": "O O Si O Si O Si O O O O Si O Si O O Si O O O O O O Si O O O O Si O O O Si Si Si O O Si O O Si O Si O O Si Si O O Si O Si Si O Si Si O O O O O O O O O O O Si O O Si Si Hf O O Hf O Hf Hf O O O O O O Hf O Hf O O O O O Hf Hf O Hf Hf O O Hf Hf O O Hf Hf Hf O O Hf O Hf O O O O O O Hf Hf O O O Hf O Hf O O O O O O O O O O O O Hf O O O Hf Hf Bi Bi O O O Bi O O Bi O", "tags": "1110001100010010101011111100111101111010010011000101000010111001101101012222221122122222112122221221112112112121112222121212112111211111211211211111111111", "positions_angstrom": [[7.12, 2.872, 10.4], [3.064, 5.85, 9.861], [9.663, 8.013, 13.121], [10.055, 2.446, 8.967], [4.059, 4.326, 6.017], [10.076, 6.903, 7.808], [5.641, 6.2, 10.75], [7.146, 6.032, 11.359], [9.13, 8.247, 5.93], [6.52, 6.773, 7.772], [8.006, 0.011, 5.862], [3.143, 0.294, 11.582], [5.602, 4.932, 5.951], [1.937, 6.441, 5.709], [1.033, 7.606, 9.743], [5.473, 0.71, 6.599], [4.718, 1.529, 13.696], [7.048, 4.171, 8.004], [8.337, 8.476, 13.991], [9.766, 10.467, 7.715], [9.471, 0.354, 10.19], [5.613, 7.673, 9.945], [1.622, 0.007, 11.086], [3.769, 2.004, 9.182], [2.922, 3.257, 9.711], [9.428, 6.85, 11.976], [3.003, 5.303, 5.171], [2.064, 6.485, 7.334], [10.508, 0.106, 11.429], [4.441, 2.409, 14.98], [0.996, 4.561, 8.807], [3.974, 3.005, 17.736], [3.913, 1.186, 6.443], [8.581, 6.423, 10.659], [6.248, 3.594, 9.26], [3.962, 9.423, 11.865], [1.848, 8.353, 17.821], [9.46, 9.825, 6.225], [5.443, 4.844, 9.897], [7.665, 1.368, 8.056], [1.809, 9.397, 5.966], [8.172, 7.684, 9.672], [6.841, 5.403, 6.948], [6.835, 9.361, 7.975], [10.178, 9.244, 12.212], [10.282, 3.925, 9.668], [6.793, 7.977, 8.83], [0.389, 10.054, 5.441], [3.007, 0.001, 5.734], [3.067, 8.911, 16.724], [3.948, 2.685, 5.725], [2.633, 4.659, 8.877], [1.074, 7.456, 8.169], [0.328, 6.162, 5.404], [9.141, 1.09, 8.731], [9.542, 6.713, 6.282], [8.281, 2.737, 12.593], [3.537, 4.511, 7.498], [5.214, 2.509, 8.708], [5.66, 2.456, 12.664], [9.157, 5.137, 9.836], [3.166, 1.264, 7.889], [1.465, 8.93, 7.529], [10.456, 3.65, 13.748], [5.447, 0.132, 14.0], [2.218, 7.992, 5.204], [0.068, 3.554, 11.213], [7.017, 2.081, 11.82], [8.254, 5.712, 6.169], [3.962, 0.963, 10.369], [6.946, 0.243, 7.105], [9.911, 2.825, 12.517], [10.074, 8.192, 22.028], [3.07, 1.695, 20.46], [8.319, 4.099, 22.455], [8.323, 0.285, 20.94], [10.069, 1.697, 20.457], [4.821, 0.285, 20.943], [1.762, 6.456, 14.955], [7.613, 1.948, 17.753], [3.071, 6.942, 20.443], [1.322, 9.337, 22.46], [7.098, 7.086, 16.09], [8.325, 9.341, 22.461], [10.073, 4.415, 20.64], [6.573, 8.194, 22.032], [6.571, 9.669, 20.651], [1.324, 5.53, 20.923], [2.262, 4.17, 14.869], [7.009, 0.481, 11.587], [4.819, 9.34, 22.466], [1.117, 0.308, 18.811], [10.077, 6.943, 20.44], [3.073, 2.948, 22.041], [6.572, 2.951, 22.036], [8.32, 1.655, 22.412], [4.006, 4.053, 16.067], [10.071, 2.949, 22.039], [10.074, 9.669, 20.645], [7.976, 5.552, 18.578], [10.795, 3.494, 15.667], [7.613, 3.823, 17.364], [4.824, 1.653, 22.416], [4.829, 5.828, 18.831], [6.705, 0.144, 18.106], [1.322, 0.284, 20.939], [10.08, 5.694, 17.997], [9.938, 9.955, 16.803], [1.322, 6.894, 22.399], [8.326, 8.785, 16.058], [1.323, 4.093, 22.457], [9.932, 1.504, 17.709], [3.299, 1.284, 12.873], [3.023, 5.79, 16.606], [6.572, 4.416, 20.635], [8.325, 6.9, 22.394], [6.568, 1.696, 20.456], [3.074, 4.413, 20.643], [3.086, 6.68, 18.352], [8.323, 5.534, 20.921], [5.991, 4.792, 16.582], [4.824, 4.097, 22.457], [7.08, -0.268, 16.215], [3.072, 8.191, 22.031], [4.763, 5.09, 14.348], [2.971, 1.396, 18.155], [1.318, 1.65, 22.413], [9.531, 7.565, 17.516], [8.437, 4.298, 15.642], [3.123, -0.003, 16.726], [6.574, 6.946, 20.442], [2.712, 8.18, 15.333], [1.313, 2.383, 17.203], [4.332, 8.106, 17.474], [0.183, 7.491, 14.242], [8.698, 0.034, 18.868], [4.826, 6.9, 22.394], [2.167, 6.104, 13.0], [6.388, 6.88, 18.035], [3.072, 9.668, 20.647], [9.661, 3.697, 17.819], [4.818, 0.415, 18.798], [4.823, 5.532, 20.922], [10.444, 9.099, 18.468], [6.944, 5.508, 14.621], [3.465, 4.457, 12.806], [0.341, 5.525, 16.195], [1.344, 5.696, 18.843], [4.602, 6.325, 11.956], [6.071, 9.363, 12.525], [7.139, 8.634, 18.154], [10.42, 1.294, 12.51], [2.566, 7.43, 11.203], [9.668, 1.862, 15.851]]}, "run_times": ["melt and quench of 2 cells with the learned potential PET-MAD, 64 runs (154 atoms): 1,754 to 5,091 s each on 4 vCPUs (AMD EPYC, Intel Xeon).", "r²SCAN relaxation, 128 runs (154 atoms): 95 to 1,143 s each on 16 vCPUs (AMD EPYC, Intel Xeon).", "HSE06 single point, 4 runs (154 atoms): 344 to 1,081 s each on 16 vCPUs (AMD EPYC, Intel Xeon)."]}